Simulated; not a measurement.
{"material": "amorphous P₂Si₂O₉ on GaN", "family": "amorphous insulators on GaN and silicon carbide", "design": {"channel": "GaN", "host": "P", "guest": "Si", "share": 0.5, "nitrogen": 0}, "what": "one periodic stack of amorphous P₂Si₂O₉ and GaN(0001), with two interfaces", "formula": "Ga120H18N120O90P18Si18", "method": "Quenched from the melt with the learned potential PET-MAD, and partly relaxed in r²SCAN with the channel's inner planes held. The barriers use this stack's line-up, HSE06 edges for the channel, and dielectric-dependent PBE0 edges for the vibrating glass. The channel is two mirrored halves, whose backs are capped with hydrogen and face each other across a gap.", "check_against_measurements": {"summary": "Barriers for holes were compared with 18 photoemission values from three groups, mostly of simple oxides on GaN. A change of insulator within one group's values was 0.63 eV off, against 1.03 eV for predicting no change, but among the metal oxides alone it was hardly better than predicting no change. Barriers for electrons failed the same check (1.6 eV off, no better than no change), and oxynitrides, the interface's own dipole and the other properties are unchecked.", "properties": {"barrier for holes": {"bar": "missed, with an error in a change of 0.63 eV, where 0.5 was allowed and predicting no change gives 1.03", "least_change_taken_as_resolved": "0.65 eV"}}, "failed": {"barrier for electrons": "an error in a change of 1.63 eV, against a bar of 0.50 and 1.60 for predicting no change"}}, "known_limit": "Against 12 measured cases on GaN and SiC, ten of this method's conduction edges were within about 0.8 eV, as often high as low. MgO's was about 3 eV too low, and that of an oxide of Al and Ti 1.5 eV too high. So a change in the barrier for electrons between insulators was no better than predicting none.", "caveats": ["By our own rule, a cell is partly crystallised if its cations' strongest Bragg peak is over half a perfect crystal's. Glassy ones have 0.15 to 0.4 of it, and some lie between.", "The hybrid's gaps of these glasses can miss those of real films by about 2 eV either way. Silica's is 9.9 eV against a measured 8.9 (Afanas'ev and Stesmans, 2000), and MgO's barriers on GaN are 2.3 eV for holes and 0.1 for electrons, against a measured 1.2 and 2.8 (Supardan and colleagues, 2019)."], "against_photoemission": "This very pair wasn't compared. In the check's SiO₂ on GaN, the barrier for holes is within 0.1 eV of the median of 2 series of measurements (whose values span 1.2 eV). This design may miss by another amount.", "quench_ps": 13.8, "partly_crystallised": false, "strongest_bragg_peak_of_the_cations": 0.249, "barriers_ev": {"electrons": 4.176, "holes": 1.867}, "r2scan_gap_at_one_k_point_ev": 0.431, "largest_force_left_ev_angstrom": 0.057, "structure_from_learned_potential": {"lattice_angstrom": [[9.567, 5.524, 0.0], [-9.567, 5.524, 0.0], [0.0, 0.0, 46.729]], "sites_fractional": [["Ga", 0.993, 0.4917, 0.603], ["Ga", 0.1847, 0.8383, 0.6013], ["Ga", 0.0064, 0.0034, 0.6005], ["Ga", 0.1683, 0.3359, 0.6002], ["Ga", 0.3407, 0.6686, 0.6026], ["Ga", 0.3354, 0.1766, 0.5982], ["Ga", 0.5092, 0.5018, 0.5965], ["Ga", 0.6771, 0.8348, 0.6026], ["Ga", 0.4942, 0.0062, 0.6025], ["Ga", 0.6578, 0.3191, 0.598], ["Ga", 0.8361, 0.6663, 0.6013], ["Ga", 0.8385, 0.1656, 0.6013], ["N", 0.1667, 0.6609, 0.5894], ["N", 0.3346, 0.0094, 0.5855], ["N", 0.1672, 0.1716, 0.5855], ["N", 0.3388, 0.5017, 0.5868], ["N", 0.5066, 0.8382, 0.5899], ["N", 0.5025, 0.3337, 0.5835], ["N", 0.6733, 0.6708, 0.586], ["N", 0.8384, 0.0003, 0.5872], ["N", 0.6711, 0.1593, 0.5856], ["N", 0.8282, 0.4947, 0.5879], ["N", 0.0104, 0.8338, 0.5887], ["N", 0.0021, 0.334, 0.5867], ["Ga", 0.1662, 0.665, 0.5461], ["Ga", 0.3338, 0.0013, 0.5444], ["Ga", 0.1664, 0.1675, 0.5444], ["Ga", 0.3333, 0.5, 0.5449], ["Ga", 0.5017, 0.8345, 0.5465], ["Ga", 0.5002, 0.3329, 0.5431], ["Ga", 0.6683, 0.6683, 0.5446], ["Ga", 0.8338, 0.0003, 0.5455], ["Ga", 0.6674, 0.1649, 0.5446], ["Ga", 0.8328, 0.4995, 0.5455], ["Ga", 0.002, 0.8339, 0.5459], ["Ga", 0.9998, 0.3332, 0.5452], ["N", 0.0, 0.5, 0.5312], ["N", 0.1667, 0.8333, 0.5312], ["N", 0.0, 0.0, 0.5312], ["N", 0.1667, 0.3333, 0.5312], ["N", 0.3333, 0.6667, 0.5312], ["N", 0.3333, 0.1667, 0.5312], ["N", 0.5, 0.5, 0.5312], ["N", 0.6667, 0.8333, 0.5312], ["N", 0.5, 0.0, 0.5312], ["N", 0.6667, 0.3333, 0.5312], ["N", 0.8333, 0.6667, 0.5312], ["N", 0.8333, 0.1667, 0.5312], ["Ga", 0.0, 0.5, 0.4893], ["Ga", 0.1667, 0.8333, 0.4893], ["Ga", 0.0, 0.0, 0.4893], ["Ga", 0.1667, 0.3333, 0.4893], ["Ga", 0.3333, 0.6667, 0.4893], ["Ga", 0.3333, 0.1667, 0.4893], ["Ga", 0.5, 0.5, 0.4893], ["Ga", 0.6667, 0.8333, 0.4893], ["Ga", 0.5, 0.0, 0.4893], ["Ga", 0.6667, 0.3333, 0.4893], ["Ga", 0.8333, 0.6667, 0.4893], ["Ga", 0.8333, 0.1667, 0.4893], ["N", 0.1667, 0.6667, 0.4756], ["N", 0.3333, 1.0, 0.4756], ["N", 0.1667, 0.1667, 0.4756], ["N", 0.3333, 0.5, 0.4756], ["N", 0.5, 0.8333, 0.4756], ["N", 0.5, 0.3333, 0.4756], ["N", 0.6667, 0.6667, 0.4756], ["N", 0.8333, 1.0, 0.4756], ["N", 0.6667, 0.1667, 0.4756], ["N", 0.8333, 0.5, 0.4756], ["N", 0.0, 0.8333, 0.4756], ["N", 1.0, 0.3333, 0.4756], ["Ga", 0.1667, 0.6667, 0.4337], ["Ga", 0.3333, 1.0, 0.4337], ["Ga", 0.1667, 0.1667, 0.4337], ["Ga", 0.3333, 0.5, 0.4337], ["Ga", 0.5, 0.8333, 0.4337], ["Ga", 0.5, 0.3333, 0.4337], ["Ga", 0.6667, 0.6667, 0.4337], ["Ga", 0.8333, 1.0, 0.4337], ["Ga", 0.6667, 0.1667, 0.4337], ["Ga", 0.8333, 0.5, 0.4337], ["Ga", 0.0, 0.8333, 0.4337], ["Ga", 1.0, 0.3333, 0.4337], ["N", 0.0, 0.5, 0.42], ["N", 0.1667, 0.8333, 0.42], ["N", 0.0, 0.0, 0.42], ["N", 0.1667, 0.3333, 0.42], ["N", 0.3333, 0.6667, 0.42], ["N", 0.3333, 0.1667, 0.42], ["N", 0.5, 0.5, 0.42], ["N", 0.6667, 0.8333, 0.42], ["N", 0.5, 0.0, 0.42], ["N", 0.6667, 0.3333, 0.42], ["N", 0.8333, 0.6667, 0.42], ["N", 0.8333, 0.1667, 0.42], ["Ga", 0.0, 0.5, 0.3781], ["Ga", 0.1667, 0.8333, 0.3781], ["Ga", 0.0, 0.0, 0.3781], ["Ga", 0.1667, 0.3333, 0.3781], ["Ga", 0.3333, 0.6667, 0.3781], ["Ga", 0.3333, 0.1667, 0.3781], ["Ga", 0.5, 0.5, 0.3781], ["Ga", 0.6667, 0.8333, 0.3781], ["Ga", 0.5, 0.0, 0.3781], ["Ga", 0.6667, 0.3333, 0.3781], ["Ga", 0.8333, 0.6667, 0.3781], ["Ga", 0.8333, 0.1667, 0.3781], ["N", 0.1667, 0.6667, 0.3644], ["N", 0.3333, 1.0, 0.3644], ["N", 0.1667, 0.1667, 0.3644], ["N", 0.3333, 0.5, 0.3644], ["N", 0.5, 0.8333, 0.3644], ["N", 0.5, 0.3333, 0.3644], ["N", 0.6667, 0.6667, 0.3644], ["N", 0.8333, 1.0, 0.3644], ["N", 0.6667, 0.1667, 0.3644], ["N", 0.8333, 0.5, 0.3644], ["N", 0.0, 0.8333, 0.3644], ["N", 1.0, 0.3333, 0.3644], ["H", 0.3333, 1.0, 0.3426], ["H", 0.1667, 0.1667, 0.3426], ["H", 0.3333, 0.5, 0.3426], ["H", 0.5, 0.8333, 0.3426], ["H", 0.6667, 0.6667, 0.3426], ["H", 0.6667, 0.1667, 0.3426], ["H", 0.8333, 0.5, 0.3426], ["H", 0.0, 0.8333, 0.3426], ["H", 1.0, 0.3333, 0.3426], ["Ga", 0.9993, 0.4984, 0.0003], ["Ga", 0.1602, 0.826, 0.9993], ["Ga", 0.0004, 0.9955, 0.005], ["Ga", 0.1635, 0.3296, 0.0073], ["Ga", 0.3264, 0.6675, 0.0021], ["Ga", 0.3269, 0.1547, 0.9944], ["Ga", 0.4962, 0.5048, 0.9987], ["Ga", 0.6638, 0.8281, 0.0039], ["Ga", 0.5009, 0.9935, 0.999], ["Ga", 0.6639, 0.3323, 0.9994], ["Ga", 0.834, 0.669, 0.0006], ["Ga", 0.8334, 0.1558, 0.9982], ["N", 0.1599, 0.6629, 0.0162], ["N", 0.3327, 0.9959, 0.0115], ["N", 0.1742, 0.1681, 0.0147], ["N", 0.3294, 0.4991, 0.014], ["N", 0.4971, 0.8299, 0.0152], ["N", 0.4922, 0.3303, 0.0097], ["N", 0.6624, 0.6596, 0.0148], ["N", 0.8306, 0.9943, 0.0156], ["N", 0.6689, 0.1662, 0.0117], ["N", 0.8299, 0.4972, 0.0126], ["N", 0.9999, 0.8291, 0.0157], ["N", 0.9944, 0.327, 0.0136], ["Ga", 0.1656, 0.6668, 0.0564], ["Ga", 0.3329, 0.9993, 0.0542], ["Ga", 0.1692, 0.1661, 0.0566], ["Ga", 0.3348, 0.5018, 0.0564], ["Ga", 0.4994, 0.8335, 0.0563], ["Ga", 0.4979, 0.3324, 0.0539], ["Ga", 0.6665, 0.6653, 0.0561], ["Ga", 0.8328, 0.9999, 0.0566], ["Ga", 0.6672, 0.1665, 0.0546], ["Ga", 0.833, 0.4999, 0.055], ["Ga", 0.0004, 0.8315, 0.0565], ["Ga", 0.9975, 0.3327, 0.056], ["N", 0.0, 0.5, 0.0693], ["N", 0.1667, 0.8333, 0.0693], ["N", 0.0, 0.0, 0.0693], ["N", 0.1667, 0.3333, 0.0693], ["N", 0.3333, 0.6667, 0.0693], ["N", 0.3333, 0.1667, 0.0693], ["N", 0.5, 0.5, 0.0693], ["N", 0.6667, 0.8333, 0.0693], ["N", 0.5, 0.0, 0.0693], ["N", 0.6667, 0.3333, 0.0693], ["N", 0.8333, 0.6667, 0.0693], ["N", 0.8333, 0.1667, 0.0693], ["Ga", 0.0, 0.5, 0.1112], ["Ga", 0.1667, 0.8333, 0.1112], ["Ga", 0.0, 0.0, 0.1112], ["Ga", 0.1667, 0.3333, 0.1112], ["Ga", 0.3333, 0.6667, 0.1112], ["Ga", 0.3333, 0.1667, 0.1112], ["Ga", 0.5, 0.5, 0.1112], ["Ga", 0.6667, 0.8333, 0.1112], ["Ga", 0.5, 0.0, 0.1112], ["Ga", 0.6667, 0.3333, 0.1112], ["Ga", 0.8333, 0.6667, 0.1112], ["Ga", 0.8333, 0.1667, 0.1112], ["N", 0.1667, 0.6667, 0.1249], ["N", 0.3333, 1.0, 0.1249], ["N", 0.1667, 0.1667, 0.1249], ["N", 0.3333, 0.5, 0.1249], ["N", 0.5, 0.8333, 0.1249], ["N", 0.5, 0.3333, 0.1249], ["N", 0.6667, 0.6667, 0.1249], ["N", 0.8333, 1.0, 0.1249], ["N", 0.6667, 0.1667, 0.1249], ["N", 0.8333, 0.5, 0.1249], ["N", 0.0, 0.8333, 0.1249], ["N", 1.0, 0.3333, 0.1249], ["Ga", 0.1667, 0.6667, 0.1667], ["Ga", 0.3333, 1.0, 0.1667], ["Ga", 0.1667, 0.1667, 0.1667], ["Ga", 0.3333, 0.5, 0.1667], ["Ga", 0.5, 0.8333, 0.1667], ["Ga", 0.5, 0.3333, 0.1667], ["Ga", 0.6667, 0.6667, 0.1667], ["Ga", 0.8333, 1.0, 0.1667], ["Ga", 0.6667, 0.1667, 0.1667], ["Ga", 0.8333, 0.5, 0.1667], ["Ga", 0.0, 0.8333, 0.1667], ["Ga", 1.0, 0.3333, 0.1667], ["N", 0.0, 0.5, 0.1804], ["N", 0.1667, 0.8333, 0.1804], ["N", 0.0, 0.0, 0.1804], ["N", 0.1667, 0.3333, 0.1804], ["N", 0.3333, 0.6667, 0.1804], ["N", 0.3333, 0.1667, 0.1804], ["N", 0.5, 0.5, 0.1804], ["N", 0.6667, 0.8333, 0.1804], ["N", 0.5, 0.0, 0.1804], ["N", 0.6667, 0.3333, 0.1804], ["N", 0.8333, 0.6667, 0.1804], ["N", 0.8333, 0.1667, 0.1804], ["Ga", 0.0, 0.5, 0.2223], ["Ga", 0.1667, 0.8333, 0.2223], ["Ga", 0.0, 0.0, 0.2223], ["Ga", 0.1667, 0.3333, 0.2223], ["Ga", 0.3333, 0.6667, 0.2223], ["Ga", 0.3333, 0.1667, 0.2223], ["Ga", 0.5, 0.5, 0.2223], ["Ga", 0.6667, 0.8333, 0.2223], ["Ga", 0.5, 0.0, 0.2223], ["Ga", 0.6667, 0.3333, 0.2223], ["Ga", 0.8333, 0.6667, 0.2223], ["Ga", 0.8333, 0.1667, 0.2223], ["N", 0.1667, 0.6667, 0.236], ["N", 0.3333, 1.0, 0.236], ["N", 0.1667, 0.1667, 0.236], ["N", 0.3333, 0.5, 0.236], ["N", 0.5, 0.8333, 0.236], ["N", 0.5, 0.3333, 0.236], ["N", 0.6667, 0.6667, 0.236], ["N", 0.8333, 1.0, 0.236], ["N", 0.6667, 0.1667, 0.236], ["N", 0.8333, 0.5, 0.236], ["N", 0.0, 0.8333, 0.236], ["N", 1.0, 0.3333, 0.236], ["H", 0.3333, 1.0, 0.2578], ["H", 0.1667, 0.1667, 0.2578], ["H", 0.3333, 0.5, 0.2578], ["H", 0.5, 0.8333, 0.2578], ["H", 0.6667, 0.6667, 0.2578], ["H", 0.6667, 0.1667, 0.2578], ["H", 0.8333, 0.5, 0.2578], ["H", 0.0, 0.8333, 0.2578], ["H", 1.0, 0.3333, 0.2578], ["O", 0.3544, 0.4586, 0.8749], ["O", 0.0413, 0.0525, 0.6379], ["O", 0.9089, 0.8642, 0.6774], ["O", 0.5065, 0.3862, 0.769], ["O", 0.7474, 0.2529, 0.9235], ["Si", 0.5566, 0.1958, 0.6633], ["O", 0.7039, 0.4454, 0.9085], ["P", 0.8849, 0.9085, 0.847], ["O", 0.2711, 0.7746, 0.6849], ["O", 0.0121, 0.9388, 0.8684], ["P", 0.2817, 0.4956, 0.6579], ["O", 0.2376, 0.0944, 0.8357], ["O", 0.0297, 0.5086, 0.962], ["O", 0.2715, 0.9862, 0.7133], ["P", 0.7739, 0.7487, 0.66], ["P", 0.2753, 0.5949, 0.7642], ["Si", 0.834, 0.6096, 0.8284], ["O", 0.046, 0.0211, 0.968], ["O", 0.878, 0.7935, 0.8266], ["P", 0.0327, 0.2325, 0.899], ["O", 0.9474, 0.5151, 0.8857], ["O", 0.9379, 0.2895, 0.8476], ["O", 0.764, 0.1648, 0.7662], ["O", 0.3791, 0.5981, 0.8296], ["O", 0.611, 0.007, 0.9058], ["O", 0.5433, 0.1872, 0.6284], ["P", 0.6471, 0.3171, 0.9275], ["O", 0.6697, 0.6525, 0.6803], ["Si", 0.1555, 0.6593, 0.9507], ["O", 0.0932, 0.0611, 0.7873], ["Si", 0.0966, 0.528, 0.8923], ["O", 0.4687, 0.5622, 0.9608], ["O", 0.3245, 0.2419, 0.6355], ["O", 0.9486, 0.0558, 0.8305], ["P", 0.5996, 0.395, 0.7968], ["O", 0.5512, 0.4725, 0.6342], ["O", 0.4093, 0.7229, 0.7837], ["O", 0.1351, 0.0969, 0.6925], ["O", 0.1718, 0.6467, 0.9161], ["O", 0.8468, 0.1821, 0.6402], ["O", 0.2325, 0.5241, 0.6862], ["O", 0.2562, 0.7271, 0.8233], ["O", 0.0594, 0.5681, 0.7142], ["O", 0.0701, 0.9672, 0.7388], ["O", 0.8111, 0.4366, 0.8338], ["O", 0.9937, 0.2551, 0.796], ["Si", 0.3461, 0.0731, 0.9237], ["Si", 0.9545, 0.0551, 0.947], ["P", 0.5587, 0.6983, 0.944], ["O", 0.721, 0.551, 0.8008], ["O", 0.1682, 0.9237, 0.6594], ["O", 0.1879, 0.8913, 0.8014], ["Si", 0.7966, 0.2914, 0.8403], ["O", 0.3285, 0.8715, 0.6315], ["P", 0.9793, 0.9856, 0.7628], ["O", 0.088, 0.2078, 0.8727], ["O", 0.3048, 0.6951, 0.9647], ["O", 0.5143, 0.2034, 0.7366], ["O", 0.9582, 0.1047, 0.7506], ["O", 0.4841, 0.7621, 0.9262], ["O", 0.6503, 0.3486, 0.9587], ["O", 0.147, 0.5847, 0.7765], ["P", 0.2813, 0.4818, 0.8515], ["Si", 0.8384, 0.5702, 0.8902], ["O", 0.2531, 0.0579, 0.8952], ["O", 0.8068, 0.4005, 0.7259], ["Si", 0.8697, 0.314, 0.6589], ["O", 0.6735, 0.3135, 0.7844], ["O", 0.1865, 0.856, 0.855], ["O", 0.0074, 0.6633, 0.8237], ["O", 0.7615, 0.8776, 0.8639], ["P", 0.408, 0.7432, 0.8161], ["O", 0.516, 0.3352, 0.8226], ["Si", 0.1768, 0.9978, 0.8645], ["O", 0.3699, 0.6297, 0.6412], ["Si", 0.4929, 0.9153, 0.9317], ["O", 0.1887, 0.3571, 0.831], ["O", 0.3224, 0.1188, 0.9548], ["O", 0.3003, 0.4762, 0.7627], ["O", 0.4559, 0.0387, 0.6738], ["O", 0.5477, 0.9948, 0.9613], ["O", 0.0624, 0.3791, 0.9074], ["P", 0.4244, 0.2352, 0.7535], ["O", 0.5125, 0.0372, 0.784], ["O", 0.7163, 0.2761, 0.6713], ["O", 0.1276, 0.7833, 0.9612], ["O", 0.1666, 0.3828, 0.6399], ["O", 0.783, 0.6027, 0.8618], ["O", 0.7117, 0.1674, 0.8178], ["Si", 0.0604, 0.9817, 0.6654], ["O", 0.4962, 0.2991, 0.6749], ["P", 0.7292, 0.1496, 0.8981], ["Si", 0.8227, 0.7548, 0.9322], ["O", 0.3711, 0.431, 0.6707], ["O", 0.5058, 0.2093, 0.9153], ["O", 0.3623, 0.9339, 0.9222], ["O", 0.863, 0.1404, 0.8988], ["O", 0.352, 0.1435, 0.781], ["O", 0.8569, 0.8564, 0.771], ["O", 0.3148, 0.6799, 0.7342], ["O", 0.0712, 0.1785, 0.9256], ["Si", 0.3047, 0.9062, 0.6651], ["O", 0.9478, 0.4588, 0.6411], ["O", 0.287, 0.2098, 0.7358], ["O", 0.8258, 0.6979, 0.9632], ["O", 0.8702, 0.9171, 0.9276], ["O", 0.6517, 0.8158, 0.9647], ["O", 0.5196, 0.8636, 0.8303], ["Si", 0.0226, 0.2293, 0.8291], ["O", 0.9027, 0.7045, 0.9106], ["O", 0.8435, 0.686, 0.64], ["O", 0.871, 0.1244, 0.9615], ["O", 0.9495, 0.336, 0.6901], ["O", 0.7246, 0.832, 0.6404], ["O", 0.9984, 0.3499, 0.7413], ["P", 0.1565, 0.7831, 0.825], ["Si", 0.223, 0.6446, 0.7055], ["P", 0.4391, 0.3606, 0.6528], ["O", 0.6527, 0.6746, 0.9231], ["P", 0.1987, 0.0631, 0.7188], ["O", 0.7063, 0.2126, 0.8714], ["Si", 0.932, 0.2254, 0.7643], ["P", 0.9391, 0.4119, 0.718], ["O", 0.1838, 0.5412, 0.8637], ["Si", 0.2228, 0.0553, 0.8018], ["P", 0.6506, 0.1578, 0.7868]]}, "structure_after_r2scan": {"lattice_angstrom": [[9.567, 5.524, 0.0], [-9.567, 5.524, 0.0], [0.0, 0.0, 46.729]], "sites_fractional": [["Ga", 0.9911, 0.4915, 0.6026], ["Ga", 0.1823, 0.838, 0.6012], ["Ga", 0.0054, 0.0043, 0.6004], ["Ga", 0.1676, 0.3365, 0.6002], ["Ga", 0.3387, 0.6687, 0.6023], ["Ga", 0.3352, 0.1772, 0.5981], ["Ga", 0.5081, 0.5025, 0.5963], ["Ga", 0.6748, 0.836, 0.6023], ["Ga", 0.4933, 0.0082, 0.602], ["Ga", 0.6573, 0.3206, 0.598], ["Ga", 0.8346, 0.6681, 0.6016], ["Ga", 0.8375, 0.1658, 0.601], ["N", 0.1653, 0.6606, 0.5891], ["N", 0.3334, 0.0096, 0.5853], ["N", 0.1669, 0.1724, 0.5854], ["N", 0.3379, 0.5023, 0.5866], ["N", 0.5042, 0.8392, 0.5898], ["N", 0.5019, 0.3346, 0.5835], ["N", 0.672, 0.6719, 0.5859], ["N", 0.8372, 0.0005, 0.5868], ["N", 0.6706, 0.1611, 0.5855], ["N", 0.8271, 0.4968, 0.5879], ["N", 0.009, 0.8347, 0.5886], ["N", 0.0016, 0.3343, 0.5865], ["Ga", 0.166, 0.665, 0.5461], ["Ga", 0.3336, 0.0014, 0.5443], ["Ga", 0.1663, 0.1676, 0.5445], ["Ga", 0.3331, 0.4999, 0.5449], ["Ga", 0.5014, 0.8347, 0.5465], ["Ga", 0.5001, 0.3329, 0.5431], ["Ga", 0.6683, 0.6685, 0.5447], ["Ga", 0.8337, 0.0004, 0.5454], ["Ga", 0.6674, 0.1652, 0.5446], ["Ga", 0.8325, 0.4999, 0.5456], ["Ga", 0.0018, 0.8339, 0.546], ["Ga", 0.9998, 0.3333, 0.5452], ["N", 0.0, 0.5, 0.5312], ["N", 0.1667, 0.8333, 0.5312], ["N", 0.0, 0.0, 0.5312], ["N", 0.1667, 0.3333, 0.5312], ["N", 0.3333, 0.6667, 0.5312], ["N", 0.3333, 0.1667, 0.5312], ["N", 0.5, 0.5, 0.5312], ["N", 0.6667, 0.8333, 0.5312], ["N", 0.5, 0.0, 0.5312], ["N", 0.6667, 0.3333, 0.5312], ["N", 0.8333, 0.6667, 0.5312], ["N", 0.8333, 0.1667, 0.5312], ["Ga", 0.0, 0.5, 0.4893], ["Ga", 0.1667, 0.8333, 0.4893], ["Ga", 0.0, 0.0, 0.4893], ["Ga", 0.1667, 0.3333, 0.4893], ["Ga", 0.3333, 0.6667, 0.4893], ["Ga", 0.3333, 0.1667, 0.4893], ["Ga", 0.5, 0.5, 0.4893], ["Ga", 0.6667, 0.8333, 0.4893], ["Ga", 0.5, 0.0, 0.4893], ["Ga", 0.6667, 0.3333, 0.4893], ["Ga", 0.8333, 0.6667, 0.4893], ["Ga", 0.8333, 0.1667, 0.4893], ["N", 0.1667, 0.6667, 0.4756], ["N", 0.3333, 1.0, 0.4756], ["N", 0.1667, 0.1667, 0.4756], ["N", 0.3333, 0.5, 0.4756], ["N", 0.5, 0.8333, 0.4756], ["N", 0.5, 0.3333, 0.4756], ["N", 0.6667, 0.6667, 0.4756], ["N", 0.8333, 1.0, 0.4756], ["N", 0.6667, 0.1667, 0.4756], ["N", 0.8333, 0.5, 0.4756], ["N", 0.0, 0.8333, 0.4756], ["N", 1.0, 0.3333, 0.4756], ["Ga", 0.1667, 0.6667, 0.4337], ["Ga", 0.3333, 1.0, 0.4337], ["Ga", 0.1667, 0.1667, 0.4337], ["Ga", 0.3333, 0.5, 0.4337], ["Ga", 0.5, 0.8333, 0.4337], ["Ga", 0.5, 0.3333, 0.4337], ["Ga", 0.6667, 0.6667, 0.4337], ["Ga", 0.8333, 1.0, 0.4337], ["Ga", 0.6667, 0.1667, 0.4337], ["Ga", 0.8333, 0.5, 0.4337], ["Ga", 0.0, 0.8333, 0.4337], ["Ga", 1.0, 0.3333, 0.4337], ["N", 0.0, 0.5, 0.42], ["N", 0.1667, 0.8333, 0.42], ["N", 0.0, 0.0, 0.42], ["N", 0.1667, 0.3333, 0.42], ["N", 0.3333, 0.6667, 0.42], ["N", 0.3333, 0.1667, 0.42], ["N", 0.5, 0.5, 0.42], ["N", 0.6667, 0.8333, 0.42], ["N", 0.5, 0.0, 0.42], ["N", 0.6667, 0.3333, 0.42], ["N", 0.8333, 0.6667, 0.42], ["N", 0.8333, 0.1667, 0.42], ["Ga", 0.0, 0.5, 0.3781], ["Ga", 0.1667, 0.8333, 0.3781], ["Ga", 0.0, 0.0, 0.3781], ["Ga", 0.1667, 0.3333, 0.3781], ["Ga", 0.3333, 0.6667, 0.3781], ["Ga", 0.3333, 0.1667, 0.3781], ["Ga", 0.5, 0.5, 0.3781], ["Ga", 0.6667, 0.8333, 0.3781], ["Ga", 0.5, 0.0, 0.3781], ["Ga", 0.6667, 0.3333, 0.3781], ["Ga", 0.8333, 0.6667, 0.3781], ["Ga", 0.8333, 0.1667, 0.3781], ["N", 0.1667, 0.6667, 0.3644], ["N", 0.3333, 1.0, 0.3644], ["N", 0.1667, 0.1667, 0.3644], ["N", 0.3333, 0.5, 0.3644], ["N", 0.5, 0.8333, 0.3644], ["N", 0.5, 0.3333, 0.3644], ["N", 0.6667, 0.6667, 0.3644], ["N", 0.8333, 1.0, 0.3644], ["N", 0.6667, 0.1667, 0.3644], ["N", 0.8333, 0.5, 0.3644], ["N", 0.0, 0.8333, 0.3644], ["N", 1.0, 0.3333, 0.3644], ["H", 0.3333, 1.0, 0.3426], ["H", 0.1667, 0.1667, 0.3426], ["H", 0.3333, 0.5, 0.3426], ["H", 0.5, 0.8333, 0.3426], ["H", 0.6667, 0.6667, 0.3426], ["H", 0.6667, 0.1667, 0.3426], ["H", 0.8333, 0.5, 0.3426], ["H", 0.0, 0.8333, 0.3426], ["H", 1.0, 0.3333, 0.3426], ["Ga", 0.9984, 0.5002, 0.9997], ["Ga", 0.1618, 0.8282, 0.9992], ["Ga", 0.0007, 0.9964, 0.0048], ["Ga", 0.1647, 0.3309, 0.0069], ["Ga", 0.3256, 0.667, 0.0016], ["Ga", 0.3276, 0.1564, 0.9943], ["Ga", 0.4974, 0.5069, 0.9984], ["Ga", 0.6642, 0.8301, 0.0036], ["Ga", 0.501, 0.9954, 0.9986], ["Ga", 0.6639, 0.3338, 0.9992], ["Ga", 0.8342, 0.6707, 0.0001], ["Ga", 0.8336, 0.1574, 0.9982], ["N", 0.1602, 0.6639, 0.016], ["N", 0.3337, 0.998, 0.0117], ["N", 0.1744, 0.169, 0.0146], ["N", 0.3308, 0.5002, 0.0139], ["N", 0.4966, 0.8307, 0.0148], ["N", 0.4927, 0.3321, 0.0099], ["N", 0.6633, 0.6618, 0.0146], ["N", 0.8312, 0.9958, 0.0156], ["N", 0.6691, 0.1677, 0.0116], ["N", 0.8295, 0.4989, 0.0126], ["N", 0.0006, 0.8301, 0.0155], ["N", 0.9955, 0.3294, 0.0132], ["Ga", 0.1656, 0.6669, 0.0562], ["Ga", 0.3331, 0.9996, 0.0542], ["Ga", 0.1693, 0.1664, 0.0564], ["Ga", 0.3349, 0.5019, 0.0562], ["Ga", 0.4991, 0.8336, 0.056], ["Ga", 0.4978, 0.3326, 0.0538], ["Ga", 0.6666, 0.6656, 0.0559], ["Ga", 0.8327, 0.9999, 0.0565], ["Ga", 0.667, 0.1667, 0.0545], ["Ga", 0.8329, 0.5003, 0.0549], ["Ga", 0.0004, 0.8315, 0.0563], ["Ga", 0.9976, 0.3331, 0.0558], ["N", 0.0, 0.5, 0.0693], ["N", 0.1667, 0.8333, 0.0693], ["N", 0.0, 0.0, 0.0693], ["N", 0.1667, 0.3333, 0.0693], ["N", 0.3333, 0.6667, 0.0693], ["N", 0.3333, 0.1667, 0.0693], ["N", 0.5, 0.5, 0.0693], ["N", 0.6667, 0.8333, 0.0693], ["N", 0.5, 0.0, 0.0693], ["N", 0.6667, 0.3333, 0.0693], ["N", 0.8333, 0.6667, 0.0693], ["N", 0.8333, 0.1667, 0.0693], ["Ga", 0.0, 0.5, 0.1112], ["Ga", 0.1667, 0.8333, 0.1112], ["Ga", 0.0, 0.0, 0.1112], ["Ga", 0.1667, 0.3333, 0.1112], ["Ga", 0.3333, 0.6667, 0.1112], ["Ga", 0.3333, 0.1667, 0.1112], ["Ga", 0.5, 0.5, 0.1112], ["Ga", 0.6667, 0.8333, 0.1112], ["Ga", 0.5, 0.0, 0.1112], ["Ga", 0.6667, 0.3333, 0.1112], ["Ga", 0.8333, 0.6667, 0.1112], ["Ga", 0.8333, 0.1667, 0.1112], ["N", 0.1667, 0.6667, 0.1249], ["N", 0.3333, 1.0, 0.1249], ["N", 0.1667, 0.1667, 0.1249], ["N", 0.3333, 0.5, 0.1249], ["N", 0.5, 0.8333, 0.1249], ["N", 0.5, 0.3333, 0.1249], ["N", 0.6667, 0.6667, 0.1249], ["N", 0.8333, 1.0, 0.1249], ["N", 0.6667, 0.1667, 0.1249], ["N", 0.8333, 0.5, 0.1249], ["N", 0.0, 0.8333, 0.1249], ["N", 1.0, 0.3333, 0.1249], ["Ga", 0.1667, 0.6667, 0.1667], ["Ga", 0.3333, 1.0, 0.1667], ["Ga", 0.1667, 0.1667, 0.1667], ["Ga", 0.3333, 0.5, 0.1667], ["Ga", 0.5, 0.8333, 0.1667], ["Ga", 0.5, 0.3333, 0.1667], ["Ga", 0.6667, 0.6667, 0.1667], ["Ga", 0.8333, 1.0, 0.1667], ["Ga", 0.6667, 0.1667, 0.1667], ["Ga", 0.8333, 0.5, 0.1667], ["Ga", 0.0, 0.8333, 0.1667], ["Ga", 1.0, 0.3333, 0.1667], ["N", 0.0, 0.5, 0.1804], ["N", 0.1667, 0.8333, 0.1804], ["N", 0.0, 0.0, 0.1804], ["N", 0.1667, 0.3333, 0.1804], ["N", 0.3333, 0.6667, 0.1804], ["N", 0.3333, 0.1667, 0.1804], ["N", 0.5, 0.5, 0.1804], ["N", 0.6667, 0.8333, 0.1804], ["N", 0.5, 0.0, 0.1804], ["N", 0.6667, 0.3333, 0.1804], ["N", 0.8333, 0.6667, 0.1804], ["N", 0.8333, 0.1667, 0.1804], ["Ga", 0.0, 0.5, 0.2223], ["Ga", 0.1667, 0.8333, 0.2223], ["Ga", 0.0, 0.0, 0.2223], ["Ga", 0.1667, 0.3333, 0.2223], ["Ga", 0.3333, 0.6667, 0.2223], ["Ga", 0.3333, 0.1667, 0.2223], ["Ga", 0.5, 0.5, 0.2223], ["Ga", 0.6667, 0.8333, 0.2223], ["Ga", 0.5, 0.0, 0.2223], ["Ga", 0.6667, 0.3333, 0.2223], ["Ga", 0.8333, 0.6667, 0.2223], ["Ga", 0.8333, 0.1667, 0.2223], ["N", 0.1667, 0.6667, 0.236], ["N", 0.3333, 1.0, 0.236], ["N", 0.1667, 0.1667, 0.236], ["N", 0.3333, 0.5, 0.236], ["N", 0.5, 0.8333, 0.236], ["N", 0.5, 0.3333, 0.236], ["N", 0.6667, 0.6667, 0.236], ["N", 0.8333, 1.0, 0.236], ["N", 0.6667, 0.1667, 0.236], ["N", 0.8333, 0.5, 0.236], ["N", 0.0, 0.8333, 0.236], ["N", 1.0, 0.3333, 0.236], ["H", 0.3333, 1.0, 0.2578], ["H", 0.1667, 0.1667, 0.2578], ["H", 0.3333, 0.5, 0.2578], ["H", 0.5, 0.8333, 0.2578], ["H", 0.6667, 0.6667, 0.2578], ["H", 0.6667, 0.1667, 0.2578], ["H", 0.8333, 0.5, 0.2578], ["H", 0.0, 0.8333, 0.2578], ["H", 1.0, 0.3333, 0.2578], ["O", 0.358, 0.4636, 0.8738], ["O", 0.0376, 0.0559, 0.6376], ["O", 0.9019, 0.8708, 0.6775], ["O", 0.5053, 0.3978, 0.7694], ["O", 0.7484, 0.2588, 0.9238], ["Si", 0.5506, 0.1937, 0.6632], ["O", 0.7068, 0.4522, 0.9087], ["P", 0.8843, 0.9177, 0.8477], ["O", 0.2591, 0.7753, 0.6852], ["O", 0.0119, 0.9458, 0.8686], ["P", 0.2804, 0.4987, 0.6578], ["O", 0.2352, 0.1031, 0.8358], ["O", 0.0172, 0.5154, 0.9611], ["O", 0.2712, 0.9992, 0.7129], ["P", 0.768, 0.7537, 0.6602], ["P", 0.2644, 0.5982, 0.7646], ["Si", 0.8338, 0.6195, 0.8285], ["O", 0.0448, 0.0234, 0.9678], ["O", 0.8742, 0.8024, 0.827], ["P", 0.0375, 0.2413, 0.8998], ["O", 0.9488, 0.5209, 0.885], ["O", 0.9383, 0.2968, 0.8475], ["O", 0.7579, 0.1696, 0.7665], ["O", 0.3766, 0.602, 0.829], ["O", 0.6159, 0.0139, 0.9053], ["O", 0.5389, 0.1866, 0.6281], ["P", 0.6486, 0.3237, 0.9276], ["O", 0.6623, 0.6577, 0.6802], ["Si", 0.1539, 0.66, 0.9503], ["O", 0.0854, 0.0592, 0.7877], ["Si", 0.0982, 0.5342, 0.8921], ["O", 0.475, 0.5674, 0.9603], ["O", 0.3223, 0.2457, 0.635], ["O", 0.9498, 0.0649, 0.831], ["P", 0.5993, 0.4047, 0.7969], ["O", 0.5485, 0.4746, 0.6341], ["O", 0.4015, 0.7276, 0.7833], ["O", 0.131, 0.1053, 0.6923], ["O", 0.1714, 0.6544, 0.9156], ["O", 0.8443, 0.1802, 0.6397], ["O", 0.2297, 0.5288, 0.6857], ["O", 0.2549, 0.7331, 0.824], ["O", 0.052, 0.5662, 0.7133], ["O", 0.0686, 0.977, 0.7385], ["O", 0.814, 0.4466, 0.8333], ["O", 0.9898, 0.2617, 0.7956], ["Si", 0.3481, 0.0794, 0.9234], ["Si", 0.9543, 0.0595, 0.947], ["P", 0.5623, 0.7045, 0.9439], ["O", 0.7203, 0.5609, 0.801], ["O", 0.16, 0.9267, 0.6598], ["O", 0.1941, 0.9017, 0.8016], ["Si", 0.7979, 0.3014, 0.8404], ["O", 0.3168, 0.8691, 0.6316], ["P", 0.9737, 0.9849, 0.7629], ["O", 0.0953, 0.2172, 0.8741], ["O", 0.2952, 0.6733, 0.964], ["O", 0.5097, 0.2151, 0.7365], ["O", 0.9462, 0.1014, 0.7516], ["O", 0.4855, 0.7675, 0.9263], ["O", 0.6504, 0.3549, 0.9588], ["O", 0.139, 0.5979, 0.7756], ["P", 0.2817, 0.4856, 0.851], ["Si", 0.8406, 0.5768, 0.8901], ["O", 0.2545, 0.0666, 0.8953], ["O", 0.7995, 0.3973, 0.7241], ["Si", 0.864, 0.3106, 0.6585], ["O", 0.6742, 0.3251, 0.7839], ["O", 0.1882, 0.8663, 0.8552], ["O", 0.0078, 0.6769, 0.8235], ["O", 0.7623, 0.8903, 0.8646], ["P", 0.4056, 0.7473, 0.8157], ["O", 0.5166, 0.3423, 0.8226], ["Si", 0.177, 0.0072, 0.8647], ["O", 0.3703, 0.6312, 0.6409], ["Si", 0.4959, 0.9222, 0.9306], ["O", 0.1872, 0.3609, 0.8307], ["O", 0.3245, 0.1232, 0.9548], ["O", 0.2836, 0.476, 0.7645], ["O", 0.4475, 0.0373, 0.6733], ["O", 0.5448, 0.9972, 0.9608], ["O", 0.0655, 0.3878, 0.9079], ["P", 0.4209, 0.247, 0.7537], ["O", 0.5075, 0.0506, 0.7844], ["O", 0.71, 0.269, 0.6709], ["O", 0.1429, 0.7941, 0.961], ["O", 0.1649, 0.3876, 0.6395], ["O", 0.7829, 0.6095, 0.862], ["O", 0.709, 0.1776, 0.8181], ["Si", 0.0543, 0.9871, 0.6657], ["O", 0.4936, 0.3002, 0.6745], ["P", 0.7334, 0.1582, 0.8982], ["Si", 0.8263, 0.7619, 0.9318], ["O", 0.3676, 0.432, 0.6708], ["O", 0.5079, 0.2168, 0.9151], ["O", 0.3667, 0.9416, 0.9207], ["O", 0.8675, 0.1507, 0.8986], ["O", 0.3454, 0.1548, 0.7808], ["O", 0.8542, 0.8513, 0.7697], ["O", 0.3093, 0.678, 0.7339], ["O", 0.0726, 0.1877, 0.927], ["Si", 0.2949, 0.9064, 0.6651], ["O", 0.9369, 0.4538, 0.6402], ["O", 0.2841, 0.2221, 0.7353], ["O", 0.8303, 0.705, 0.9627], ["O", 0.8736, 0.9241, 0.9268], ["O", 0.6557, 0.8224, 0.9644], ["O", 0.5204, 0.8679, 0.829], ["Si", 0.0205, 0.2368, 0.8282], ["O", 0.9065, 0.7113, 0.9104], ["O", 0.8389, 0.6922, 0.6402], ["O", 0.8668, 0.1248, 0.9614], ["O", 0.9463, 0.3352, 0.6894], ["O", 0.719, 0.8355, 0.6402], ["O", 0.9919, 0.3484, 0.7405], ["P", 0.1585, 0.7929, 0.8253], ["Si", 0.2165, 0.6454, 0.7056], ["P", 0.4365, 0.3628, 0.6528], ["O", 0.6563, 0.6827, 0.9225], ["P", 0.1969, 0.0741, 0.7187], ["O", 0.7093, 0.222, 0.8717], ["Si", 0.9252, 0.227, 0.7642], ["P", 0.9329, 0.41, 0.7171], ["O", 0.1847, 0.5449, 0.8636], ["Si", 0.2201, 0.0627, 0.8019], ["P", 0.6475, 0.1682, 0.7872]]}, "definitions": "The barrier for holes is the channel's valence edge less the insulator's, and that for electrons is the insulator's conduction edge less the channel's. By our own rule, the glass's valence edge passes over one filled level for every 20 anions, which in oxides usually puts it 0.2 to 0.7 eV under the highest, and with nitrogen can put it further. Its conduction edge passes over up to as many empty levels that are spread over fewer than ten atoms.", "run_times": ["r²SCAN and HSE06 on the channel's crystal (4 atoms): 11 s on 16 vCPUs (Intel Xeon).", "melt, quench and vibrations of the glass with PET-MAD, 6 runs (117 atoms): 1,514 to 3,008 s each on 4 vCPUs (AMD EPYC, Intel Xeon).", "r²SCAN relaxation of the glass in the DFT code, 6 runs (117 atoms): 183 to 1,057 s each on 16 vCPUs (AMD EPYC).", "levels of the glass in the DFT code, once with HSE06 and twice with dielectric-dependent PBE0, 6 runs (117 atoms): 254 to 480 s each on 16 vCPUs (AMD EPYC).", "melt and quench of the insulator on the channel with PET-MAD, 10 runs (294 atoms): 775 to 1,729 s each on 16 vCPUs (AMD EPYC, Intel Xeon).", "r²SCAN relaxation of the stack in the DFT code, 10 runs (384 atoms): 437 to 1,149 s each on 16 vCPUs (AMD EPYC, Intel Xeon)."]}